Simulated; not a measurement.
{"formula": "KInCl2", "space_group": "P4/mmm", "property": "orbital make-up of the electronic states", "method": {"name": "r²SCAN+rVV10, with Löwdin's projections of the states", "program": "our DFT code", "known_error": "In our tests on 61 crystals, our DFT code and VASP agreed within 0.05 eV on a centre and 1 point on a share nine times in ten, but another choice of orbitals often changes a share by 10 to 60% of itself, and typically moves a centre by 0.1 eV, or by 0.3 for an early metal's d and 0.7 for a metal's p."}, "notes": ["Our DFT code projects the states on free atoms' orbitals, made orthogonal by Löwdin's method, and our own script averages over energy, so counts and shares are approximate.", "A shell's centre is the mean energy of the middle 80% of its filled states, over all its element's atoms, and its marks are the means around their 10% and 90% points. Its count includes its share of the bonds, so a formally empty shell has one too.", "Energies are from the valence-band top, and states are counted down to −17 eV. A shell may have gaps between its marks, so its centre is a mean and needn't be a level. Weight in a distant band can pull a mark far out, and the centre too.", "The shares of the highest filled and the lowest empty state are means over any states that are degenerate with them. Those within 0.3 eV can differ, since a flatter band nearby can outweigh that state.", "The rest of the states lies in shells that aren't named, such as most elements' outer s, or in no orbital, as between the atoms. Most metals' empty p shells aren't projected on, so their neighbours' counts and shares take in part of that weight.", "These states are calculated without spin–orbit coupling, which would split In 5p.", "The remaining notes are on the crystal's structure and ground state.", "The gap of a halide in r²SCAN+rVV10 is typically 25 to 35% too narrow, by our tests."], "caution": "The crystal's structure or ground state is in some doubt; see the notes after the results.", "values": {"filled_shells": {"K 3p": {"electrons_per_atom": 6.0, "centre_eV": -13.81, "lower_mark_eV": -13.9, "upper_mark_eV": -13.7}, "In 5s": {"electrons_per_atom": 1.9, "centre_eV": -3.08, "lower_mark_eV": -5.6, "upper_mark_eV": -0.8}, "In 5p": {"electrons_per_atom": 0.8, "centre_eV": null, "lower_mark_eV": null, "upper_mark_eV": -2.2}, "Cl 3p": {"electrons_per_atom": 5.6, "centre_eV": -3.59, "lower_mark_eV": -4.6, "upper_mark_eV": -2.7}}, "shares_within_0.3_eV_of_the_valence_band_top_percent": {"In 5s": 53, "Cl 3p": 43, "In 5p": 3, "the rest": 1}, "shares_within_0.3_eV_of_the_conduction_band_bottom_percent": {"In 5p": 83, "Cl 3p": 3, "In 5s": 1, "the rest": 13}, "shares_of_the_highest_filled_state_percent": {"In 5s": 54, "Cl 3p": 45}, "shares_of_the_lowest_empty_state_percent": {"In 5p": 86, "the rest": 14}}, "structure": {"cell": {"a": 4.44, "c": 6.266}, "sites": [["K", "1a", 0, 0, 0], ["In", "1d", 0.5, 0.5, 0.5], ["Cl", "1b", 0, 0, 0.5], ["Cl", "1c", 0.5, 0.5, 0]], "relaxed_in": "r²SCAN+rVV10", "starting_structure": "a calculated one from the Alexandria database"}, "ground_state": {"method": "r²SCAN+rVV10", "program": "our DFT code", "energy_above_hull_meV_per_atom": 76, "magnetic_order": "none"}, "notes_on_the_results": {"notes": ["Part of In 5p lies far down, among the s bands, which pull its lower mark down to −15.8 eV, and can pull its centre too, which comes out at −5.80 eV, so neither is given as a value.", "The highest energy at which K 3p holds most of the states is −13.65 eV, and the next band begins 7.70 eV above that.", "The remaining notes are on the crystal's structure and ground state.", "Another structure of this formula, one from Alexandria in space group P4/nmm, lies 9 meV per atom below the crystal."]}, "run_times": {"this_property": ["Our DFT code, r²SCAN+rVV10 single point with density of states (4 atoms, 144 k-points, 1,521-point k-mesh for the density of states): 17 s on 4 vCPUs (Intel Xeon)."]}}